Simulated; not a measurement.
{"formula": "Ti5NbFe6", "space_group": "Immm", "property": "plasma frequency and Fermi velocity", "method": {"name": "r²SCAN", "program": "The DFT code and BoltzTraP2 26.3.1", "known_error": "In our tests on 28 metals, its plasma frequencies missed the measured ones by 13% in the median and were mostly too high, most of all in the magnets Fe and FeSn, at 1.7 and 2.6 times the measured."}, "notes": ["BoltzTraP2 interpolated the bands from 1455 irreducible k-points. The sums over the Fermi surface are at 300 K, without spin–orbit coupling. The plasma frequency is Drude's, unscreened. All electrons are taken to have one mean free path λ, which isn't calculated. Correlations that make electrons heavier are left out.", "These are the figures of the magnetic order that is given, and can change much with that order.", "The remaining notes are on the crystal's structure and ground state.", "r²SCAN puts the magnetic metals Cr, Fe and Co too low in energy beside many of their compounds, so one that has been made can seem unstable, most of all where that element is among its competing phases.", "r²SCAN can give a metal moments that are too large, or that the real one lacks, and can choose the wrong order."], "structure": {"cell": {"a": 4.268, "b": 6.025, "c": 12.807}, "sites": [["Ti", "2a", 0, 0, 0], ["Ti", "4i", 0, 0, 0.3313], ["Ti", "4j", 0.5, 0, 0.1665], ["Nb", "2d", 0.5, 0, 0.5], ["Fe", "4h", 0, 0.2501, 0.5], ["Fe", "8l", 0, 0.25, 0.1667]], "relaxed_in": "r²SCAN", "starting_structure": "a calculated one from the Alexandria database"}, "values": {"plasma_frequency_eV": 4.72, "rms_fermi_velocity_1e5_m_per_s": 4.54, "resistivity_times_mean_free_path_1e-16_ohm_m2": 10.5, "lowest_plasma_frequency_eV": 4.48, "highest_plasma_frequency_eV": 5.1, "resistivity_times_mean_free_path_along_best_axis_1e-16_ohm_m2": 9.26, "resistivity_times_mean_free_path_along_worst_axis_1e-16_ohm_m2": 11.5, "spin_polarisation_of_current_percent": 18}, "ground_state": {"method": "r²SCAN", "program": "dft", "energy_above_hull_meV_per_atom": 39, "magnetic_order": "ferrimagnetic"}, "notes_on_the_results": {"notes": ["The plasma frequency is 5.10 eV along b, 4.57 along a and 4.48 along c, with a root mean square of 4.72.", "The resistivity times λ is 9.26 × 10⁻¹⁶ Ω m² along b, 11.2 along a and 11.5 along c, with a harmonic mean of 10.5.", "The mean plasma frequency is 3.63 eV for the majority spin and 3.03 eV for the minority spin, which add in squares. In these sums the two spins have 0.27 and 0.30 states per eV and atom, with root-mean-square velocities of 5.02 and 4.04 × 10⁵ m/s. With one relaxation time, the current's spin polarisation is 18%, in favour of the majority spin."]}, "run_times": {"this_property": ["r²SCAN single point with band energies, 10 runs (12 atoms, 540 k-points, spin-polarised): from 25 s (bands at 93 k-points) to 51 s (bands at 320 k-points) on 16 vCPUs (AMD EPYC), summing to 6.8 min.", "BoltzTraP2, band interpolation and Boltzmann transport, 4 runs (12 atoms, 20 bands): from 9 s (93 irreducible k-points) to 33 s (1,455 irreducible k-points) on 4 vCPUs (AMD EPYC), summing to 68 s.", "Together these used 1.9 vCPU-hours."]}}